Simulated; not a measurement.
{"formula": "C22H16CuN10O6", "space_group": "P-1", "property": "refractive index and optical absorption", "method": {"name": "r²SCAN+rVV10 by independent particles, moved to HSE06's gap, without excitons, local fields, phonons or spin–orbit coupling", "program": "dft", "known_error": "We have no test on magnets, and in our tests on 54 other crystals with direct gaps over 1.2 eV, it missed the refractive index measured below the gap by 3% on average."}, "notes": ["The onsets share the error of HSE06's gap. In our tests on nine magnetic oxides of copper, HSE06's gap was always wider than the measured one, by 1.4 eV on average.", "Coordinates of k are in the reciprocal axes of the conventional cell.", "The remaining notes are on the crystal's structure and ground state.", "Without a U, the gap in r²SCAN+rVV10 of a compound with moments on an open d shell can be several times too narrow.", "r²SCAN+rVV10 can choose the wrong magnetic order, or give one to a crystal that really has none."], "caution": "Some of these results are doubtful; see the notes after them.", "values": {"refractive_index_at_long_wavelengths": 1.84, "electronic_permittivity": 3.4, "refractive_index_at_589_nm": 1.9, "refractive_index_at_589_nm_by_polarisation": {"at 47° from c": 1.57, "at 30° from b": 2.0, "at 32° from a": 2.09}, "birefringence_at_long_wavelengths": 0.461, "birefringence_at_589_nm": 0.526, "abbe_number": 19, "onset_of_direct_absorption_at_1_per_μm_eV": 4.05, "onset_above_band_gap_eV": 0.98, "onset_of_direct_absorption_at_10_per_μm_eV": 4.19, "direct_absorption_at_589_nm_per_μm": 0, "efficiency_of_an_ideal_solar_cell_0.5_μm_thick_by_direct_absorption_percent": 0.3}, "structure": {"cell": {"a": 6.95, "b": 8.857, "c": 9.724, "alpha": 76.06, "beta": 76.04, "gamma": 67.52}, "sites": [["Cu", "1a", 0, 0, 0], ["C", "2i", 0.0363, 0.4441, 0.1828], ["C", "2i", 0.1321, 0.7394, 0.8333], ["C", "2i", 0.1365, 0.6084, 0.7758], ["C", "2i", 0.1746, 0.1439, 0.4858], ["C", "2i", 0.197, 0.2397, 0.0296], ["C", "2i", 0.2063, 0.3665, 0.0854], ["C", "2i", 0.2353, 0.2728, 0.5023], ["C", "2i", 0.288, 0.0467, 0.3841], ["C", "2i", 0.293, 0.8141, 0.7925], ["C", "2i", 0.4087, 0.3039, 0.4168], ["C", "2i", 0.4742, 0.7968, 0.6873], ["O", "2i", 0.1377, 0.8336, 0.2149], ["O", "2i", 0.375, 0.6792, 0.3476], ["O", "2i", 0.3886, 0.6162, 0.1417], ["N", "2i", 0.0323, 0.1872, 0.0689], ["N", "2i", 0.2668, 0.9407, 0.8573], ["N", "2i", 0.3026, 0.7082, 0.2338], ["N", "2i", 0.4128, 0.0078, 0.8035], ["N", "2i", 0.4607, 0.0785, 0.3006], ["H", "2i", 0.0384, 0.5472, 0.2231], ["H", "2i", 0.0377, 0.1221, 0.5558], ["H", "2i", 0.1427, 0.3477, 0.5844], ["H", "2i", 0.2585, 0.9435, 0.363], ["H", "2i", 0.2746, 0.5472, 0.7033], ["H", "2i", 0.324, 0.179, 0.9503], ["H", "2i", 0.3424, 0.4054, 0.0491], ["H", "2i", 0.4538, 0.404, 0.4271]], "relaxed_in": "r²SCAN+rVV10", "starting_structure": "a measured one from the Crystallography Open Database"}, "ground_state": {"method": "r²SCAN+rVV10", "program": "dft", "energy_above_hull_meV_per_atom": 400, "magnetic_order": "ferromagnetic", "kind_of_order_is_decided_in_this_method": false}, "notes_on_the_results": {"notes": ["Every transition is moved up by 1.60 eV, which makes the least direct gap 3.08 eV, as in HSE06. That is also its band gap, to within 0.02 eV.", "The transition across r²SCAN+rVV10's least direct gap, at the zone-boundary point k = (0, 0, 0.5), is forbidden or nearly so: its Kane energy 2|p|²/m is under 0.01 eV. The first transition at that point whose mean Kane energy is 1 eV or more lies 1.21 eV higher.", "Direct absorption that is under 1 per μm, but can still matter in a thick piece, begins at the least direct gap of 3.08 eV.", "Some polarisation reaches 1 per μm at 3.99 eV, and at 4.31 eV all of them do, a spread of 0.32 eV. The first polarisation lies at 40° from b and the last at 49° from b, 60° apart.", "Up to 10 eV, the mean ε₂, smoothed by 0.1 eV, has peaks of 2.9 at 4.4 eV, 4.3 at 5.7 eV and 6.1 at 7.3 eV.", "Sunlight (AM1.5G) offers 1.5 mA/cm² above the band gap of 3.07 eV, of which a film 500 nm thick on a mirror, with no reflection at its front, absorbs 0.1. With only the radiative loss of a perfect absorber with that gap, a film's efficiency would be 0.3%. That is as uncertain as the absorption near the edge.", "The shift exceeds the gap that it corrects, so the strength of the absorption near the edge is uncertain. Where that absorption is strong, the index is uncertain too, even at long wavelengths. In a magnet one shift for all transitions is crude, and those within an ion's own shell, which colour many such crystals, are missing. Local fields, which are strong in a molecule or a molecular ion, would lower the index most along its bonds, and can halve the birefringence, though they hardly changed a carbonate's.", "The remaining notes are on the crystal's structure and ground state.", "The magnetic order is undecided, since the lowest states are too close to rank with confidence."]}, "run_times": {"this_property": ["HSE06 single point with band energies (55 atoms, 18 k-points, bands at 7 k-points, spin-polarised): 85 s on 32 vCPUs (Intel Xeon).", "r²SCAN+rVV10 single point with independent-particle optics (55 atoms, 96 k-points, 24-point k-mesh for the optics, 235 bands, k·p interpolation between the k-points, spin-polarised): 1.7 min on 16 vCPUs (AMD EPYC).", "r²SCAN+rVV10 single point with independent-particle optics (55 atoms, 96 k-points, 1 k-point for the optics, 66 empty bands, spin-polarised): 4.2 min on 16 vCPUs (Intel Xeon).", "Together these used 2.3 vCPU-hours."]}}